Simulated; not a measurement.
{"formula": "CuHg2F8", "space_group": "C2/m", "property": "altermagnetism and spin splitting", "method": {"name": "r²SCAN", "program": "dft", "known_error": "Its classing of a given order agreed with a second analysis for all 137 antiferromagnets in our tests, so it is as sure as the calculated order and structure."}, "notes": ["These values belong to the calculated collinear order, which may well not be the real one, and another order would have others.", "In the calculated order, spins are opposed in all of the Cu–Cu pairs at 4.58 Å and in none at 5.82 Å. The real crystal's pattern can be another.", "The values leave out spin–orbit coupling.", "The remaining notes are on the crystal's structure and ground state.", "Without a U, r²SCAN can turn an insulating oxide or halide with moments into a metal.", "r²SCAN can give a metal moments that are too large, or that the real one lacks, and can choose the wrong order."], "caution": "The crystal's structure or ground state is in some doubt; see the notes after the results.", "structure": {"cell": {"a": 9.201, "b": 7.139, "c": 4.584, "beta": 108.95}, "sites": [["Cu", "2a", 0, 0, 0], ["Hg", "4i", 0.3352, 0, 0.6562], ["F", "4i", 0.1191, 0, 0.7555], ["F", "4i", 0.412, 0, 0.2061], ["F", "8j", 0.1321, 0.1796, 0.2503]], "relaxed_in": "r²SCAN", "starting_structure": "a calculated one from the Alexandria database"}, "values": {"is_altermagnet": false, "largest_spin_moment_within_a_sphere_μB": 0.82}, "ground_state": {"method": "r²SCAN", "program": "dft", "energy_above_hull_meV_per_atom": 26, "magnetic_order": "antiferromagnetic", "kind_of_order_is_decided_in_this_method": false}, "notes_on_the_results": {"notes": ["It isn't an altermagnet, since a translation takes one spin's atoms to the other's, which makes the two spins' bands the same at every k-point. None of the orders that were searched is one.", "The remaining notes are on the crystal's structure and ground state.", "The magnetic order is undecided, since the lowest states are too close to rank with confidence."]}}